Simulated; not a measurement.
{"formula": "Hf4CoZn3", "space_group": "P4/mmm", "property": "orbital make-up of the electronic states", "method": {"name": "r²SCAN, with Löwdin's projections of the states", "program": "our DFT code", "known_error": "In our tests on 61 crystals, our DFT code and VASP agreed within 0.05 eV on a centre and 1 point on a share nine times in ten, but another choice of orbitals often changes a share by 10 to 60% of itself, and typically moves a centre by 0.1 eV, or by 0.3 for an early metal's d and 0.7 for a metal's p."}, "notes": ["Our DFT code projects the states on free atoms' orbitals, made orthogonal by Löwdin's method, and our own script averages over energy, so counts and shares are approximate.", "A shell's centre is the mean energy of the middle 80% of its filled states, over all its element's atoms, and its marks are the means around their 10% and 90% points. Its count includes its share of the bonds, so a formally empty shell has one too.", "In our tests against measurement (in arXiv:1505.05245 and arXiv:2007.11150), r²SCAN put the d states of Zn and Cd 1.6 to 3.2 eV too high.", "Energies are from the Fermi level, and states are counted down to −12 eV, or −17 for Hf 5d and Zn 3d. A shell may have gaps between its marks, so its centre is a mean and needn't be a level. Weight in a distant band can pull a mark far out, and the centre too.", "Densities of states are of both spins, and are converged to about 5%, except beside narrow peaks and in dips. Those at the Fermi level are averaged over about 0.1 eV, so beside a steep edge they take in its tail.", "The rest of the states lies in shells that aren't named, such as most elements' outer s, or in no orbital, as between the atoms. Most metals' empty p shells aren't projected on, so their neighbours' counts and shares take in part of that weight.", "These states are calculated without spin–orbit coupling, which would split Hf 5d.", "The remaining notes are on the crystal's structure and ground state.", "r²SCAN puts the magnetic metals Cr, Fe and Co too low in energy beside many of their compounds, so one that has been made can seem unstable, most of all where that element is among its competing phases.", "r²SCAN can give a metal moments that are too large, or that the real one lacks, and can choose the wrong order."], "caution": "The crystal's structure or ground state is in some doubt; see the notes after the results.", "values": {"filled_shells": {"Hf 5d": {"electrons_per_atom": 3.5, "centre_eV": -2.07, "lower_mark_eV": -5.3, "upper_mark_eV": -0.3}, "Co 3d": {"electrons_per_atom": 7.7, "centre_eV": -2.52, "lower_mark_eV": -3.8, "upper_mark_eV": -1.4}, "Zn 3d": {"electrons_per_atom": 9.9, "centre_eV": -7.4, "lower_mark_eV": -7.6, "upper_mark_eV": -7.2}}, "states_at_the_fermi_level_per_eV_per_atom": 0.67, "mean_states_per_eV_per_atom_in_ranges_from_the_fermi_level": {"−1.5 to 0 eV": 0.71, "−0.3 to 0 eV": 0.65, "0 to 0.3 eV": 0.41, "0 to 1.5 eV": 0.61}, "shares_at_the_fermi_level_percent": {"Hf 5d": 78, "Co 3d": 8, "Zn 3d": 1, "the rest": 13}, "states_at_the_fermi_level_per_eV_per_atom_of_its_element": {"Hf 5d": 1.04, "Co 3d": 0.42, "Zn 3d": 0.015}}, "structure": {"cell": {"a": 3.236, "c": 13.168}, "sites": [["Hf", "2g", 0, 0, 0.118], ["Hf", "2g", 0, 0, 0.3728], ["Co", "1c", 0.5, 0.5, 0], ["Zn", "1d", 0.5, 0.5, 0.5], ["Zn", "2h", 0.5, 0.5, 0.2454]], "relaxed_in": "r²SCAN", "starting_structure": "a calculated one from the Alexandria database"}, "ground_state": {"method": "r²SCAN", "program": "our DFT code", "energy_above_hull_meV_per_atom": 23, "magnetic_order": "ferromagnetic", "kind_of_order_is_decided_in_this_method": false}, "notes_on_the_results": {"notes": ["Within 1.5 eV of the Fermi level the density of states, per eV and atom and averaged over about 0.1 eV, is highest (1.07) at +1.20 eV. Within 1.5 eV of the Fermi level it is lowest (0.25) at +0.35 eV.", "The remaining notes are on the crystal's structure and ground state.", "The magnetic order is undecided, since the lowest states are too close to rank with confidence."]}, "run_times": {"this_property": ["Our DFT code, r²SCAN single point with density of states (8 atoms, 363 k-points, 2,000-point k-mesh for the density of states, spin-polarised): 40 s on 16 vCPUs (AMD EPYC)."]}}